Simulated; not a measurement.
{"formula": "RbSb(SO4)2", "space_group": "R32", "property": "refractive index and optical absorption", "method": {"name": "r²SCAN by independent particles, moved to HSE06's gap, without excitons, local fields, phonons or spin–orbit coupling", "program": "dft", "known_error": "In our tests on 54 crystals with direct gaps over 1.2 eV, it missed the refractive index measured below the gap by 3% on average, while Abbe numbers were about a quarter too high, and absorption near the edge was often only half the measured."}, "notes": ["Coordinates of k are in the reciprocal axes of the conventional cell.", "The remaining notes are on the crystal's structure and ground state.", "The gap in r²SCAN is typically 20 to 30% too narrow, by our tests.", "With spin–orbit coupling a gap in r²SCAN is usually too narrow, so it needn't be nearer the real one than the gap without."], "caution": "Some of these results are doubtful; see the notes after them.", "structure": {"cell": {"a": 4.993, "c": 25.669}, "sites": [["Rb", "3a", 0, 0, 0], ["Sb", "3b", 0, 0, 0.5], ["S", "6c", 0, 0, 0.2438], ["O", "6c", 0, 0, 0.3002], ["O", "18f", 0.0083, 0.7236, 0.2234]], "relaxed_in": "r²SCAN", "starting_structure": "a calculated one, made by putting other elements into a structure from the Materials Project or the Crystallography Open Database and relaxing it with the learned potential PET-OMat"}, "values": {"refractive_index_at_long_wavelengths": 1.75, "electronic_permittivity": 3.06, "refractive_index_at_589_nm": 1.78, "refractive_index_at_589_nm_by_polarisation": {"across c": 1.77, "along c": 1.8}, "birefringence_at_long_wavelengths": 0.029, "birefringence_at_589_nm": 0.026, "abbe_number": 30, "onset_of_direct_absorption_at_1_per_μm_eV": 5.23, "onset_above_band_gap_eV": 0.01, "onset_of_direct_absorption_at_10_per_μm_eV": 5.23, "direct_absorption_at_589_nm_per_μm": 0, "efficiency_of_an_ideal_solar_cell_0.5_μm_thick_by_direct_absorption_percent": 0.0}, "ground_state": {"method": "r²SCAN", "program": "dft", "energy_above_hull_meV_per_atom": 54, "magnetic_order": "none"}, "notes_on_the_results": {"notes": ["Every transition is moved up by 0.88 eV, which makes the least direct gap 5.23 eV, as in HSE06. That is also its band gap, to within 0.02 eV.", "The transition across r²SCAN's least direct gap, at a point near k = (0.03, 0.21, 0.17), is allowed: its Kane energy 2|p|²/m is 1.09 eV, as a mean over polarisations (1.6 across c and 0.04 along c).", "The polarisations' onsets lie close together: their spread, from where one reaches 1 per μm to where all do, is 0.01 eV.", "Up to 12 eV, the mean ε₂, smoothed by 0.1 eV, has 6 peaks, of which the lowest in energy and the most prominent are 6.5 at 5.4 eV, 3.7 at 6.7 eV, 2.6 at 8.7 eV and 2.5 at 11.5 eV.", "Spin–orbit coupling, which is left out, narrows the least direct gap by 0.29 eV, and may move the onsets by as much.", "The onsets share the error of HSE06's gap. In our tests on crystals other than halides to which it gave 4 to 6 eV, HSE06 missed 14 measured band gaps by 0.4 eV on average, nearly always too narrow, and 28 edges of absorption by as much, either way.", "The remaining notes are on the crystal's structure and ground state.", "The crystal lies 54 meV per atom above another structure of this formula, one built by analogy with a form of KSbS₂O₈, in space group P2_1/c."]}, "run_times": {"this_property": ["HSE06 single point with band energies (12 atoms, 32 k-points, bands at 4 k-points): 20 s on 16 vCPUs (AMD EPYC).", "r²SCAN single point with independent-particle optics (12 atoms, 108 k-points, 81 bands, k·p interpolation between the k-points): 28 s on 4 vCPUs (Intel Xeon).", "r²SCAN single point with independent-particle optics (12 atoms, 108 k-points, 1 k-point for the optics, 23 empty bands): 15 s on 4 vCPUs (Intel Xeon).", "Together these used 8.2 vCPU-minutes."]}}